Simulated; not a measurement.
{"formula": "Al4GeS7", "space_group": "Pmn2_1", "property": "Seebeck coefficient against doping and temperature", "of": {"carriers": "holes"}, "method": {"name": "Boltzmann equation at a constant relaxation time, on r²SCAN's bands with spin–orbit coupling", "program": "The DFT code and BoltzTraP2 26.3.1", "known_error": "In our only tests with gaps over 1 eV in r²SCAN, on three oxides and TiCoSb, whose gaps reach 2.2 eV, it fell short of all 14 measured coefficients, typically by a third. Our checks add no k-points between the lines that a note describes, so a value can occasionally be off by several times what they show, above all where many bands cross near an edge, as in a supercell."}, "notes": ["Each mass is that of one parabolic band with as many holes and the same conductivity or Seebeck coefficient.", "The values without an axis are for grains of all orientations side by side.", "While one sign of carrier conducts, the coefficient depends on how the relaxation time changes with energy, and not on its length. The second set of values has scattering in proportion to the density of states, which in doped crystals missed measurements by more, nearly always falling short, and sometimes had the wrong sign.", "The highest power factor is sought among the dopings of 10¹⁷ to 10²¹ per cm³ that give the coefficient the carriers' own sign, and leave the Fermi level within 0.5 eV of the gap.", "Doping only moves the Fermi level in the static crystal's bands, which is crude at 10²¹ per cm³. Phonon drag and polarons are left out, and whether the crystal can be so doped or so heated isn't calculated.", "The remaining notes are on the crystal's structure and ground state.", "The gap in r²SCAN is typically 20 to 30% too narrow, by our tests."], "values": {"net_doping_per_cm3": [1e+18, 1e+19, 1e+20, 1e+21], "seebeck_coefficient_microvolt_per_K": {"300 K": [723, 525, 327, 130], "600 K": [767, 568, 370, 168], "900 K": [788, 589, 390, 188]}, "seebeck_coefficient_with_scattering_by_density_of_states_microvolt_per_K": {"300 K": [721, 523, 327, 144], "600 K": [772, 574, 375, 173], "900 K": [788, 590, 391, 187]}, "seebeck_coefficient_by_axis_microvolt_per_K": {"a": {"300 K": [688, 489, 291, 95], "600 K": [760, 562, 364, 175], "900 K": [806, 607, 409, 216]}, "b": {"300 K": [770, 572, 374, 182], "600 K": [812, 614, 415, 210], "900 K": [824, 626, 426, 222]}, "c": {"300 K": [726, 528, 329, 127], "600 K": [756, 558, 359, 152], "900 K": [770, 572, 372, 167]}}, "conductivity_over_relaxation_time_1e18_per_ohm_m_s": {"300 K": [0.0073, 0.073, 0.72, 6.5], "600 K": [0.0058, 0.058, 0.57, 5.3], "900 K": [0.0047, 0.047, 0.47, 4.3]}, "conductivity_over_relaxation_time_by_axis_1e18_per_ohm_m_s": {"a": {"300 K": [0.0045, 0.045, 0.44, 3.1], "600 K": [0.0029, 0.029, 0.29, 2.5], "900 K": [0.0025, 0.025, 0.24, 2.3]}, "b": {"300 K": [0.0026, 0.026, 0.26, 2.8], "600 K": [0.0031, 0.031, 0.31, 3.2], "900 K": [0.003, 0.03, 0.3, 3.0]}, "c": {"300 K": [0.015, 0.15, 1.5, 13], "600 K": [0.011, 0.11, 1.1, 10], "900 K": [0.0087, 0.087, 0.86, 7.7]}}, "fermi_level_below_the_valence_band_top_eV": {"300 K": [-0.16, -0.11, -0.04, 0.03], "600 K": [-0.37, -0.25, -0.13, 0.0], "900 K": [-0.59, -0.41, -0.23, -0.04]}, "conductivity_mass_in_electron_masses": {"300 K": [3.8, 3.8, 3.9, 4.4], "600 K": [4.9, 4.9, 4.9, 5.3], "900 K": [6.0, 6.0, 6.0, 6.5]}, "seebeck_mass_in_electron_masses": {"300 K": [5.9, 5.9, 5.9, 5.0], "600 K": [4.2, 4.1, 4.1, 3.6], "900 K": [3.3, 3.2, 3.2, 2.9]}, "highest_power_factor_over_relaxation_time_1e10_W_per_m_K2_s": {"300 K": 12, "600 K": 15, "900 K": 15}, "doping_at_that_power_factor_per_cm3": {"300 K": 5e+20, "600 K": 8e+20, "900 K": 9e+20}, "seebeck_coefficient_at_that_power_factor_microvolt_per_K": {"300 K": 182, "600 K": 192, "900 K": 195}, "gap_of_these_bands_eV": 3.02}, "structure": {"cell": {"a": 15.062, "b": 6.283, "c": 6.061}, "sites": [["Al", "4b", 0.1219, 0.1763, 0], ["Al", "4b", 0.2497, 0.3281, 0.4698], ["Ge", "2a", 0, 0.6766, 0.6667], ["S", "2a", 0, 0.324, 0.8476], ["S", "4b", 0.1165, 0.825, 0.9052], ["S", "4b", 0.1253, 0.1848, 0.3623], ["S", "4b", 0.2456, 0.3288, 0.8528]], "relaxed_in": "r²SCAN", "starting_structure": "a calculated one from the Alexandria database"}, "ground_state": {"method": "r²SCAN", "program": "dft", "energy_above_hull_meV_per_atom": 56, "magnetic_order": "none"}, "notes_on_the_results": {"notes": ["The bands have a gap of 3.02 eV, against a gap of 3.03 eV without spin–orbit coupling.", "The sums count the calculated bands' states within 1.2 eV of the band edges, with BoltzTraP2's limit on the Fermi function's argument (fd._FD_XMAX) set to 60. For the second set, our script finds the mean squared velocity at each energy in bins of 0.005 meV, on up to eight randomly shifted k-meshes.", "BoltzTraP2 interpolated the bands from 594 k-points that symmetry leaves distinct, and misses further points near the edges by about 1 meV. The crystal's lattice planes lie up to 15.1 Å apart, so each k-point near a band edge was put on a line of 16 across the zone, at right angles to those planes. As a check, the sums were repeated with lines of half as many, and with a Fourier series that is smoother from one line to the next, each time with other random shifts. That changes the given tables of Seebeck coefficients and conductivities by 2% or less, with a coefficient's size taken as at least 86 μV/K and at most 500."]}, "run_times": {"this_property": ["r²SCAN+SOC single point with band energies, 3 runs (24 atoms, 18 k-points): from 98 s (bands at 24 k-points) to 5.0 min (bands at 115 k-points) on 16 vCPUs (Intel Xeon), summing to 8.5 min.", "r²SCAN+SOC single point with band energies, 2 runs (24 atoms, 18 k-points, bands at 220 k-points): 7.0 to 7.5 min each on 16 vCPUs (Intel Xeon).", "BoltzTraP2, band interpolation and Boltzmann transport, 3 runs (24 atoms, 36 bands): from 25 s (317 irreducible k-points) to 44 s (594 irreducible k-points) on 4 vCPUs (AMD EPYC), summing to 1.9 min.", "Together these used 6.2 vCPU-hours."]}}